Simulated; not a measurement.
{"formula": "K2CeMgSe4", "space_group": "P2/m", "property": "spin–orbit splittings at the band edges", "method": {"name": "r²SCAN with spin–orbit coupling", "program": "dft", "known_error": "In our tests on 11 semiconductors with no atom heavier than tellurium, r²SCAN's split-off energies were typically 5% under the measured ones (in Carrier and Wei, arXiv:cond-mat/0403409), while its gaps are usually too narrow, and its spin splittings have had only one test against measurement (Sakano et al., arXiv:1205.3005)."}, "notes": ["The bands, and so the gap, were made self-consistent with spin–orbit coupling, with no atom moved.", "The crystal has an inversion, which with time reversal keeps every level twofold, so no band's spins are split.", "Coordinates of k are in the reciprocal axes of the conventional cell.", "The remaining notes are on the crystal's structure and ground state.", "r²SCAN leaves the 4f electron of trivalent Ce at the Fermi level, which can make an insulator a metal. A partly filled 4f shell has several states in r²SCAN, and a calculation can end in one that is up to 0.1 eV per atom above the lowest."], "caution": "The crystal's structure or ground state is in some doubt; see the notes after the results.", "structure": {"cell": {"a": 7.049, "b": 4.2, "c": 7.919, "beta": 107.94}, "sites": [["K", "1a", 0, 0, 0], ["K", "1e", 0.5, 0.5, 0], ["Ce", "1f", 0, 0.5, 0.5], ["Mg", "1g", 0.5, 0, 0.5], ["Se", "2m", 0.2399, 0, 0.7073], ["Se", "2n", 0.2704, 0.5, 0.3015]], "relaxed_in": "r²SCAN+rVV10", "starting_structure": "a calculated one from the Alexandria database"}, "values": {"r²SCAN_gap_without_the_coupling_eV": 1.05, "r²SCAN_gap_with_the_coupling_eV": 0.9, "valence_top_at": "Γ", "conduction_bottom_at": "zone-boundary point k = (0.5, 0.5, 0)", "valence_spin_splitting_meV": 0, "valence_spin_splitting_coefficient_α_eV_Å": 0, "conduction_spin_splitting_meV": 0, "conduction_spin_splitting_coefficient_α_eV_Å": 0}, "ground_state": {"method": "r²SCAN+rVV10", "program": "dft", "energy_above_hull_meV_per_atom": 22, "magnetic_order": "none"}, "notes_on_the_results": {"notes": ["Without the coupling, the conduction edge at the zone-boundary point k = (0, 0, 0.5) has three levels within 225 meV. With it, the second pair of levels there lies 227 meV higher than the first, and the third 315 meV higher. The closest fit to one threefold level has a split-off energy of 211 meV. That doesn't count as a value, since they may be unrelated f levels of Ce.", "Without the coupling, the valence edge isn't a threefold level that lies clear of the other bands, so it gets no split-off energy.", "The remaining notes are on the crystal's structure and ground state.", "At its size, the gap in r²SCAN+rVV10 is typically 20 to 40% too narrow, by our tests, and can be under half the real one.", "Its Ce comes out tetravalent, with no moment, which is doubtful in a compound without N, O, F or Cl: in our tests Ce was trivalent in all 30 such compounds that had a gap and a measured structure, though most of their formulas ask for that. So the real crystal, if it exists, may have moments on Ce, and then a narrower gap or none, whatever the method's usual error."]}, "run_times": {"this_property": ["r²SCAN single point, 2 runs (8 atoms): 13 s (48 k-points) and 25 s (180 k-points) on 4 vCPUs (Intel Xeon).", "r²SCAN single point with band energies, 3 runs (8 atoms, 48 k-points): from 11 s (bands at 9 k-points) to 23 s (bands at 99 k-points) on 4 vCPUs (Intel Xeon), summing to 49 s.", "r²SCAN+SOC single point with band energies (8 atoms, 48 k-points, with a search for the band edges over many further k-points): 9 s on 16 vCPUs (Intel Xeon).", "Together these used 8.2 vCPU-minutes."]}}